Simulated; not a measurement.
{"material": "amorphous Al₇₃La₂₇ oxynitride with 47% N", "nominal_atomic_percent": {"Al": 32.96, "La": 12.19, "N": 25.78, "O": 29.07}, "how_its_cells_were_made": "The learned potential PET-MAD-S 1.6 cooled 6 melts of about 103 atoms (starting temperature 3400 to 3900 K) at 74 to 87 K/ps, with its pressure corrected to DFT's, to 45% of their starting temperature, and then to 300 K in a few ps. VASP, in r²SCAN+rVV10 without spin, then relaxed each glass's atoms and volume at 0 K. Springs kept the hot anions from pairing. So fast a quench leaves more disorder than a real glass has, and the composition may really crystallise or unmix.", "cell": "Number 1 of 6. One cell's values scatter about the glass's.", "atoms_in_the_cell": {"Al": 34, "La": 12, "N": 26, "O": 30}, "structure": {"method": "A learned potential's quench, last relaxed in r²SCAN+rVV10 by our DFT code.", "cubic_cell_side_angstrom": 11.09, "positions_angstrom": {"Al": [[2.14, 7.68, 6.48], [1.71, 4.7, 0.27], [3.51, 2.27, 3.82], [8.59, 8.66, 0.42], [5.65, 8.32, 10.51], [10.9, 6.82, 10.87], [9.67, 8.35, 2.6], [7.99, 9.23, 8.58], [6.63, 4.09, 9.95], [1.47, 8.67, 3.84], [4.74, 6.98, 4.89], [9.13, 5.37, 8.79], [0.14, 2.37, 1.05], [5.31, 2.47, 1.25], [2.24, 0.02, 2.28], [6.62, 6.31, 7.8], [2.46, 2.27, 6.14], [8.37, 4.95, 5.3], [2.77, 6.92, 9.74], [6.93, 1.46, 8.12], [9.21, 3.11, 9.92], [3.6, 10.89, 10.84], [10.63, 10.98, 2.69], [10.6, 6.77, 4.95], [2.34, 10.49, 7.97], [6.53, 7.55, 2.31], [8.96, 3.39, 7.02], [5.32, 10.74, 8.58], [11.06, 3.55, 4.18], [10.64, 8.01, 7.9], [5.76, 4.61, 3.27], [2.71, 8.11, 0.97], [4.73, 5.55, 0.7], [4.71, 8.08, 7.72]], "La": [[2.43, 5.36, 3.5], [4.3, 10.82, 5.39], [5.53, 10.53, 2.22], [5.27, 3.82, 6.48], [7.55, 8.63, 5.28], [8.97, 5.04, 1.57], [8.08, 0.49, 0.02], [11.08, 10.39, 5.8], [7.84, 1.68, 4.14], [0.94, 5.0, 7.76], [0.33, 10.07, 10.64], [3.44, 2.77, 9.68]], "N": [[4.22, 2.07, 5.51], [9.61, 3.52, 5.33], [4.19, 7.24, 11.01], [9.86, 1.89, 11.05], [9.62, 9.97, 1.59], [7.11, 10.78, 8.2], [5.75, 7.22, 6.37], [10.07, 3.68, 8.42], [5.23, 3.85, 11.08], [6.76, 8.67, 0.83], [2.83, 9.93, 1.03], [1.79, 2.98, 4.51], [8.05, 5.21, 7.18], [3.64, 0.58, 3.21], [6.15, 5.79, 1.95], [10.76, 8.36, 4.07], [10.38, 6.65, 9.09], [6.76, 1.48, 1.9], [3.08, 7.23, 7.98], [1.4, 7.76, 10.78], [0.41, 7.06, 6.53], [4.07, 9.85, 7.6], [6.43, 7.93, 8.84], [9.13, 9.48, 9.98], [8.31, 4.74, 10.37], [9.61, 7.26, 1.08]], "O": [[1.91, 0.65, 6.73], [0.08, 5.19, 0.5], [0.72, 0.79, 1.62], [4.27, 1.28, 0.39], [2.72, 3.42, 7.45], [1.63, 2.96, 0.28], [5.05, 10.09, 10.23], [4.61, 3.29, 2.77], [3.0, 6.95, 5.13], [9.84, 0.44, 4.17], [3.03, 5.22, 1.3], [0.75, 9.53, 8.09], [10.55, 3.18, 2.5], [6.54, 10.76, 4.48], [2.32, 5.13, 9.77], [7.49, 2.36, 6.73], [2.46, 0.23, 9.55], [0.21, 5.37, 4.08], [7.49, 2.44, 9.49], [5.38, 8.09, 3.65], [2.28, 7.7, 2.64], [4.71, 5.25, 4.52], [1.1, 10.36, 3.42], [9.17, 8.84, 7.18], [5.77, 4.89, 8.58], [2.07, 9.22, 5.49], [7.09, 4.13, 4.32], [5.15, 1.49, 8.4], [7.98, 8.17, 3.14], [8.87, 6.49, 4.8]]}}, "density": {"method": "The volume that VASP's r²SCAN+rVV10 gave after the learned potential's quench.", "known_error": "It was 4% from the measured density (root mean square) in 45 oxide glasses and dense films.", "g_per_cm3": 4.17}, "thermal_conductivity": {"method": "Calculated by the harmonic theory of Allen and Feldman, in r²SCAN+rVV10 without spin, by our plane-wave PAW DFT code. That relaxed the cell's atoms again at its volume, to 0.003 eV/Å, and found its force constants by perturbation theory, at 500 eV and Γ. They were interpolated to 4×4×4 wavevectors, with the long-ranged forces of the Born charges. A mode's diffusivity sums its couplings to the others by the heat flux, and we gave that sum's delta function a Gaussian's standard deviation of 1.3 meV, which is four spacings of the lower half of the modes. The modes have Bose–Einstein statistics, and the structure is frozen at every temperature. Anharmonicity, the long free paths of sound waves, any electrons' heat and a film's interfaces are left out.", "known_error": "It usually reads low, and it failed its check on films. For about 55 bulk oxide glasses at room temperature, it gave a median 0.8 of the measured value, and 0.65 to 1.1 for eight in ten. About a quarter of those were measured as diffusivities, which we multiplied by our own heat capacities. For 19 oxide and nitride films the median was 0.8 too, but that range was 0.5 to 1.6, and it predicted the changes between one laboratory's films no better than assuming none. In–Zn and In–Ga–Zn oxides read 0.45 to 0.75, and no oxide of Hf or Zr could be checked. Other temperatures are nearly unchecked, and the cold values can be much lower still, as Si₃N₄'s was at 100 K.", "at_300_k_w_per_m_k": 0.963, "along_x_y_and_z_at_300_k_w_per_m_k": [0.919, 0.956, 1.01], "by_temperature_w_per_m_k": {"100 K": 0.401, "150 K": 0.612, "200 K": 0.769, "250 K": 0.882, "300 K": 0.963, "400 K": 1.07, "500 K": 1.12, "600 K": 1.16}}, "dielectric_response": {"method": "Perturbation theory in r²SCAN+rVV10 by our DFT code, on a shifted 2×2×2 mesh, with the ions' part from the harmonic modes at Γ. One soft mode can dominate that part in a cell.", "known_error": "These weren't themselves checked against measurements. In 356 oxide cells both constants were a median 2% above those of a method in VASP, whose static constant erred by about 25% against measured oxides. That one was 1.6 to 1.8 times too high for five of nine films with much La or Zr, and only 0.4 to 0.6 of the four highest measured constants, those of Nb₂O₅, SrTa₂O₆, LaLuO₃ and a bismuth borate.", "electronic_dielectric_constant": 4.07, "static_dielectric_constant": 13.7, "mean_born_charges_e": {"Al": 2.53, "La": 3.98, "N": -2.57, "O": -2.23}}, "run_times": ["r²SCAN+rVV10 relaxation, perturbation theory with a field and Allen–Feldman sums in our DFT code (102 atoms): 459 s on 16 vCPUs (AMD EPYC)."]}